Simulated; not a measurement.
{"formula": "HfS", "space_group": "I4_1md", "property": "band gap", "method": {"name": "HSE06, without phonons or spin–orbit coupling, but for the values that name the coupling", "program": "dft"}, "notes": ["HSE06's band edges were sought on its k-mesh, at points where the ground state's bands lie at or near their edges, and where its own levels pointed to a narrower gap. So a place that symmetry doesn't fix is usually taken from those bands, and is only rough.", "The change that spin–orbit coupling makes to the gap is from HSE06 made self-consistent with it.", "The gap with the coupling is the one to compare with measurement.", "In our tests on 16 gaps under 4 eV, HSE06 with the coupling was 0.2 eV narrower than measured on average, and it can be 1 eV narrower in an ionic crystal.", "Coordinates of k are in the reciprocal axes of the conventional cell."], "values": {"band_gap_eV": 0.32, "gap_type": "indirect", "valence_top_at": "near k = (0.31, 0, 1)", "conduction_bottom_at": "near k = (0.24, 0.24, 0)", "least_direct_gap_eV": 0.44, "least_direct_gap_at": "near k = (0.32, 0, 1)", "band_gap_with_spin_orbit_eV": 0.15, "least_direct_gap_with_spin_orbit_eV": 0.19}, "structure": {"cell": {"a": 3.398, "c": 11.848}, "sites": [["Hf", "4a", 0, 0, 0], ["S", "4a", 0, 0, 0.4166]], "relaxed_in": "r²SCAN", "starting_structure": "a calculated one from the Alexandria database"}, "ground_state": {"method": "r²SCAN", "program": "dft", "energy_above_hull_meV_per_atom": 26, "band_gap_eV": 0.15, "band_gap_with_spin_orbit_eV": 0.0, "magnetic_order": "none"}, "notes_on_the_results": {"notes": ["The remaining notes are on the crystal's structure and ground state.", "The crystal lies 26 meV per atom above another structure of this formula, one from the Materials Project in space group P-6m2."], "on_the_method": {"known_error": "In our tests on 27 semiconductors to which it gave under 1 eV, HSE06 missed the measured gap by 0.2 eV on average."}}, "run_times": {"this_property": ["HSE06 single point with band energies, 3 runs (4 atoms, 243 k-points): from 18 s (bands at 4 k-points) to 22 s (bands at 10 k-points) on 16 vCPUs (AMD EPYC), summing to 61 s.", "HSE06+SOC single point with band energies, 4 runs (4 atoms, 243 k-points): from 1.9 min (bands at 11 k-points) to 3.1 min (bands at 4 k-points) on 16 vCPUs (AMD EPYC), summing to 9.0 min.", "Together these used 2.7 vCPU-hours."]}}